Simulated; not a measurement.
{"formula": "C16H18Cl2O2Sn", "space_group": "P-1", "property": "Mössbauer parameters", "of": {"nucleus": "119Sn"}, "method": {"name": "r²SCAN+rVV10", "program": "dft", "known_error": "In our tests its isomer shifts missed 27 measured ones by 0.12 mm/s on average, and its splittings were typically a quarter off, and too large for tin(II)."}, "notes": ["The parameters are for atoms at rest. Velocities are for the γ ray of 23.87 keV. The splitting has the sign of eQVzz, for the excited level's tabulated quadrupole moment Q of −132 mb (Stone, IAEA, INDC(NDS)-0833, 2021).", "The isomer shift is against CaSnO₃ or SnO₂, from the density at the nucleus by a straight line that is fitted to the measured shifts of 27 sites. How well it ranks similar crystals hasn't been tested.", "Spin–orbit coupling is left out, which can move the gradients at and beside Sn. In our tests it moved some heavy elements' by next to nothing, and Bi's in Bi₂Se₃ by over half.", "The remaining notes are on the crystal's structure and ground state.", "In a crystal of molecules, the gap in r²SCAN+rVV10 was typically 35 to 45% narrower than by G₀W₀ in our tests."], "values": {"sites": {"Sn": {"isomer_shift_mm_per_s": 1.59, "quadrupole_splitting_mm_per_s": 3.4, "Vzz_1e21_V_per_m2": -40.5, "asymmetry": 0.27, "Vzz_axis": "at 21° to its shortest bond (to C)"}}}, "structure": {"cell": {"a": 7.285, "b": 8.446, "c": 13.69, "alpha": 91.52, "beta": 83.14, "gamma": 82.02}, "sites": [["Sn", "2i", 0.2474, 0.2561, 0.2428], ["H", "2i", -0.0318, 0.1736, 0.9128], ["H", "2i", 0.0761, 0.8811, 0.9015], ["H", "2i", 0.1614, 0.1312, 0.703], ["H", "2i", 0.1605, 0.8817, 0.3997], ["H", "2i", 0.1836, 0.4212, 0.69], ["H", "2i", 0.1944, 0.3634, 0.9008], ["H", "2i", 0.21, 0.9639, 0.1671], ["H", "2i", 0.2329, 0.9508, 0.5559], ["H", "2i", 0.2289, 0.6383, 0.8311], ["H", "2i", 0.2541, 0.1018, 0.0736], ["H", "2i", 0.2899, 0.5256, 0.5289], ["H", "2i", 0.2427, 0.6471, 0.9609], ["H", "2i", 0.347, 0.8337, 0.3011], ["H", "2i", 0.3722, 0.4849, 0.3503], ["H", "2i", 0.3951, 0.8162, 0.4248], ["H", "2i", 0.4165, 0.5207, 0.8813], ["H", "2i", 0.463, 0.7371, 0.1252], ["H", "2i", 0.4605, 0.691, 0.6723], ["C", "2i", 0.1164, 0.1291, 0.9022], ["C", "2i", 0.176, 0.9648, 0.896], ["C", "2i", 0.2065, 0.1788, 0.6327], ["C", "2i", 0.2207, 0.3404, 0.6257], ["C", "2i", 0.2486, 0.0756, 0.5496], ["C", "2i", 0.2446, 0.2365, 0.8949], ["C", "2i", 0.2807, 0.399, 0.535], ["C", "2i", 0.309, 0.1356, 0.46], ["C", "2i", 0.2993, 0.0512, 0.141], ["C", "2i", 0.3087, 0.8839, 0.3759], ["C", "2i", 0.3288, 0.2978, 0.4511], ["C", "2i", 0.3229, 0.6334, 0.8877], ["C", "2i", 0.3928, 0.3548, 0.3528], ["C", "2i", 0.3662, 0.9108, 0.8826], ["C", "2i", 0.4351, 0.18, 0.8803], ["C", "2i", 0.5008, 0.9835, 0.1262], ["O", "2i", 0.3478, 0.0455, 0.3731], ["O", "2i", 0.4431, 0.7531, 0.8752], ["Cl", "2i", 0.0605, 0.7634, 0.676], ["Cl", "2i", 0.1583, 0.4819, 0.145]], "relaxed_in": "r²SCAN+rVV10", "starting_structure": "a measured one from the Crystallography Open Database"}, "ground_state": {"method": "r²SCAN+rVV10", "program": "dft", "energy_above_hull_meV_per_atom": 177, "magnetic_order": "none"}, "notes_on_the_results": {"notes": ["By Löwdin's projections, Sn's valence shell holds 1.15 s and 1.64 p electrons, of which the p orbital along the axis of Vzz holds 0.67 electrons, and the two across it 0.48 each on average. These counts move charge from anions to cations, so they compare only between sites with like neighbours, and to about 0.03 electron. In our tests an imbalance of under 0.2 electron followed the gradient poorly. In a few test crystals an s electron was worth about +3.6 mm/s of shift, and a p electron −0.4.", "The remaining notes are on the crystal's structure and ground state.", "Its volume ends 6% smaller than in the measured structure from which it began. The calculation leaves out thermal and zero-point expansion."]}, "run_times": {"this_property": ["r²SCAN+rVV10 single point with electric field gradients (78 atoms, 60 k-points): 30 s on 16 vCPUs (AMD EPYC).", "r²SCAN+rVV10 single point (78 atoms, 60 k-points): 35 s on 16 vCPUs (AMD EPYC).", "Together these used 17 vCPU-minutes."]}}